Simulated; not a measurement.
{"formula": "Ba3Te", "space_group": "R-3m", "property": "a calculation that gave no result", "of": {"calculation": "the spins' linear response", "settings": {"transition": "Néel", "functional": "r2SCAN"}}, "method": {"name": "the spins' linear response, for the crystal as relaxed in r²SCAN+rVV10", "program": "dft"}, "notes": ["The remaining notes are on the crystal's structure and ground state.", "r²SCAN+rVV10 can give a metal moments that are too large, or that the real one lacks, and can choose the wrong order."], "caution": "The crystal's structure or ground state is in some doubt; see the notes after the results.", "structure": {"cell": {"a": 4.734, "c": 36.041}, "sites": [["Ba", "3a", 0, 0, 0], ["Ba", "6c", 0, 0, 0.2255], ["Te", "3b", 0, 0, 0.5]], "relaxed_in": "r²SCAN+rVV10", "starting_structure": "a calculated one from the Alexandria database"}, "ground_state": {"method": "r²SCAN+rVV10", "program": "dft", "energy_above_hull_meV_per_atom": 85, "magnetic_order": "antiferromagnetic"}, "notes_on_the_results": {"notes": ["The calculation in r²SCAN gave no ordering temperature. The response couldn't be completed, as happens where a moment dies on the finer mesh or the state is unstable, so there are no values.", "The remaining notes are on the crystal's structure and ground state.", "Relaxing the crystal in its magnetic order failed or led to another order, so its structure is not its own minimum."]}, "run_times": {"this_calculation": ["r²SCAN single point (16 atoms, 24 k-points, spin-polarised, light settings): 18 s on 16 vCPUs (Intel Xeon).", "r²SCAN single point with exchange couplings, stopped by an error (16 atoms, 108 k-points, spin-polarised): 11 min on 32 vCPUs (AMD EPYC).", "Together these used 6.1 vCPU-hours."]}}